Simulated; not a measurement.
{"material": "amorphous Si₀.₇P₀.₃O₂.₁₅ on 4H-SiC", "family": "amorphous insulators on GaN and silicon carbide", "design": {"channel": "4H-SiC", "host": "Si", "guest": "P", "share": 0.3, "nitrogen": 0}, "what": "one periodic stack of amorphous Si₀.₇P₀.₃O₂.₁₅ and 4H-SiC(0001), with two interfaces", "formula": "C120H24O83P10Si143", "method": "Quenched from the melt with the learned potential PET-MAD, and partly relaxed in r²SCAN with the channel's inner planes held. The barriers use this stack's line-up, HSE06 edges for the channel, and dielectric-dependent PBE0 edges for the vibrating glass. The channel is two mirrored halves, whose backs are capped with hydrogen and face each other across a gap.", "check_against_measurements": {"summary": "Barriers for holes were compared with 18 photoemission values from three groups, mostly of simple oxides on GaN. A change of insulator within one group's values was 0.63 eV off, against 1.03 eV for predicting no change, but among the metal oxides alone it was hardly better than predicting no change. Barriers for electrons failed the same check (1.6 eV off, no better than no change), and oxynitrides, the interface's own dipole and the other properties are unchecked.", "properties": {"barrier for holes": {"bar": "missed, with an error in a change of 0.63 eV, where 0.5 was allowed and predicting no change gives 1.03", "least_change_taken_as_resolved": "0.65 eV"}}, "failed": {"barrier for electrons": "an error in a change of 1.63 eV, against a bar of 0.50 and 1.60 for predicting no change"}}, "known_limit": "Against 12 measured cases on GaN and SiC, ten of this method's conduction edges were within about 0.8 eV, as often high as low. MgO's was about 3 eV too low, and that of an oxide of Al and Ti 1.5 eV too high. So a change in the barrier for electrons between insulators was no better than predicting none.", "caveats": ["By our own rule, a cell is partly crystallised if its cations' strongest Bragg peak is over half a perfect crystal's. Glassy ones have 0.15 to 0.4 of it, and some lie between.", "The hybrid's gaps of these glasses can miss those of real films by about 2 eV either way. Silica's is 9.9 eV against a measured 8.9 (Afanas'ev and Stesmans, 2000), and MgO's barriers on GaN are 2.3 eV for holes and 0.1 for electrons, against a measured 1.2 and 2.8 (Supardan and colleagues, 2019)."], "against_photoemission": "This very pair wasn't compared. In the check's SiO₂ on 4H-SiC, the insulator's conduction edge over the channel's valence edge is 0.13 eV above one group's measured value, and the barrier for holes is 0.88 eV above one group's measured value. This design may miss by another amount.", "quench_ps": 13.8, "partly_crystallised": false, "strongest_bragg_peak_of_the_cations": 0.213, "barriers_ev": {"electrons": 3.044, "holes": 3.191}, "r2scan_gap_at_one_k_point_ev": 2.851, "largest_force_left_ev_angstrom": 0.107, "structure_from_learned_potential": {"lattice_angstrom": [[9.228, 5.328, 0.0], [-9.228, 5.328, 0.0], [0.0, 0.0, 46.106]], "sites_fractional": [["Si", 0.9894, 0.4964, 0.596], ["Si", 0.1639, 0.8323, 0.5943], ["Si", 0.0013, 0.0019, 0.5943], ["Si", 0.1642, 0.3295, 0.5943], ["Si", 0.33, 0.6684, 0.593], ["Si", 0.3304, 0.1661, 0.5926], ["Si", 0.4953, 0.5047, 0.5951], ["Si", 0.6722, 0.8361, 0.5949], ["Si", 0.4958, 0.9981, 0.5944], ["Si", 0.6619, 0.3371, 0.5936], ["Si", 0.8297, 0.657, 0.5967], ["Si", 0.8298, 0.1654, 0.5927], ["C", 0.1602, 0.6637, 0.5809], ["C", 0.331, 0.9991, 0.5802], ["C", 0.1645, 0.1659, 0.5791], ["C", 0.3291, 0.5001, 0.5813], ["C", 0.5023, 0.8341, 0.5809], ["C", 0.4951, 0.3367, 0.581], ["C", 0.6656, 0.6656, 0.5821], ["C", 0.8346, 0.0003, 0.5802], ["C", 0.6612, 0.1666, 0.5811], ["C", 0.8299, 0.4974, 0.5794], ["C", 0.9956, 0.8306, 0.5825], ["C", 0.9991, 0.3342, 0.5816], ["Si", 0.1647, 0.6657, 0.54], ["Si", 0.3328, 0.9996, 0.5395], ["Si", 0.1659, 0.1663, 0.5391], ["Si", 0.3326, 0.4998, 0.5398], ["Si", 0.501, 0.8338, 0.5398], ["Si", 0.4994, 0.3347, 0.5398], ["Si", 0.6666, 0.6661, 0.5404], ["Si", 0.8337, 0.9997, 0.5396], ["Si", 0.6653, 0.1666, 0.5399], ["Si", 0.8332, 0.4999, 0.5395], ["Si", 0.999, 0.8324, 0.5405], ["Si", 0.0001, 0.3341, 0.5401], ["C", 0.1667, 0.5, 0.5262], ["C", 0.3333, 0.8333, 0.5262], ["C", 0.1667, 1.0, 0.5262], ["C", 0.3333, 0.3333, 0.5262], ["C", 0.5, 0.6667, 0.5262], ["C", 0.5, 0.1667, 0.5262], ["C", 0.6667, 0.5, 0.5262], ["C", 0.8333, 0.8333, 0.5262], ["C", 0.6667, 1.0, 0.5262], ["C", 0.8333, 0.3333, 0.5262], ["C", 0.0, 0.6667, 0.5262], ["C", 0.0, 0.1667, 0.5262], ["Si", 0.1667, 0.5, 0.4852], ["Si", 0.3333, 0.8333, 0.4852], ["Si", 0.1667, 1.0, 0.4852], ["Si", 0.3333, 0.3333, 0.4852], ["Si", 0.5, 0.6667, 0.4852], ["Si", 0.5, 0.1667, 0.4852], ["Si", 0.6667, 0.5, 0.4852], ["Si", 0.8333, 0.8333, 0.4852], ["Si", 0.6667, 1.0, 0.4852], ["Si", 0.8333, 0.3333, 0.4852], ["Si", 0.0, 0.6667, 0.4852], ["Si", 0.0, 0.1667, 0.4852], ["C", 0.1667, 0.6667, 0.4715], ["C", 0.3333, 0.0, 0.4715], ["C", 0.1667, 0.1667, 0.4715], ["C", 0.3333, 0.5, 0.4715], ["C", 0.5, 0.8333, 0.4715], ["C", 0.5, 0.3333, 0.4715], ["C", 0.6667, 0.6667, 0.4715], ["C", 0.8333, 0.0, 0.4715], ["C", 0.6667, 0.1667, 0.4715], ["C", 0.8333, 0.5, 0.4715], ["C", 0.0, 0.8333, 0.4715], ["C", 0.0, 0.3333, 0.4715], ["Si", 0.1667, 0.6667, 0.4305], ["Si", 0.3333, 0.0, 0.4305], ["Si", 0.1667, 0.1667, 0.4305], ["Si", 0.3333, 0.5, 0.4305], ["Si", 0.5, 0.8333, 0.4305], ["Si", 0.5, 0.3333, 0.4305], ["Si", 0.6667, 0.6667, 0.4305], ["Si", 0.8333, 0.0, 0.4305], ["Si", 0.6667, 0.1667, 0.4305], ["Si", 0.8333, 0.5, 0.4305], ["Si", 0.0, 0.8333, 0.4305], ["Si", 0.0, 0.3333, 0.4305], ["C", 1.0, 0.5, 0.417], ["C", 0.1667, 0.8333, 0.417], ["C", 0.0, 0.0, 0.417], ["C", 0.1667, 0.3333, 0.417], ["C", 0.3333, 0.6667, 0.417], ["C", 0.3333, 0.1667, 0.417], ["C", 0.5, 0.5, 0.417], ["C", 0.6667, 0.8333, 0.417], ["C", 0.5, 1.0, 0.417], ["C", 0.6667, 0.3333, 0.417], ["C", 0.8333, 0.6667, 0.417], ["C", 0.8333, 0.1667, 0.417], ["Si", 1.0, 0.5, 0.3759], ["Si", 0.1667, 0.8333, 0.3759], ["Si", 0.0, 0.0, 0.3759], ["Si", 0.1667, 0.3333, 0.3759], ["Si", 0.3333, 0.6667, 0.3759], ["Si", 0.3333, 0.1667, 0.3759], ["Si", 0.5, 0.5, 0.3759], ["Si", 0.6667, 0.8333, 0.3759], ["Si", 0.5, 1.0, 0.3759], ["Si", 0.6667, 0.3333, 0.3759], ["Si", 0.8333, 0.6667, 0.3759], ["Si", 0.8333, 0.1667, 0.3759], ["C", 0.1667, 0.6667, 0.3623], ["C", 0.3333, 0.0, 0.3623], ["C", 0.1667, 0.1667, 0.3623], ["C", 0.3333, 0.5, 0.3623], ["C", 0.5, 0.8333, 0.3623], ["C", 0.5, 0.3333, 0.3623], ["C", 0.6667, 0.6667, 0.3623], ["C", 0.8333, 0.0, 0.3623], ["C", 0.6667, 0.1667, 0.3623], ["C", 0.8333, 0.5, 0.3623], ["C", 0.0, 0.8333, 0.3623], ["C", 0.0, 0.3333, 0.3623], ["H", 0.1667, 0.6667, 0.3391], ["H", 0.3333, 0.0, 0.3391], ["H", 0.1667, 0.1667, 0.3391], ["H", 0.3333, 0.5, 0.3391], ["H", 0.5, 0.8333, 0.3391], ["H", 0.5, 0.3333, 0.3391], ["H", 0.6667, 0.6667, 0.3391], ["H", 0.8333, 0.0, 0.3391], ["H", 0.6667, 0.1667, 0.3391], ["H", 0.8333, 0.5, 0.3391], ["H", 0.0, 0.8333, 0.3391], ["H", 0.0, 0.3333, 0.3391], ["Si", 0.9983, 0.5022, 0.0003], ["Si", 0.1689, 0.8389, 0.9995], ["Si", 0.9986, 0.005, 0.9994], ["Si", 0.1708, 0.3368, 0.0007], ["Si", 0.3364, 0.6707, 0.9998], ["Si", 0.3372, 0.1722, 0.0002], ["Si", 0.5021, 0.5025, 0.0018], ["Si", 0.6754, 0.8326, 0.9998], ["Si", 0.5134, 0.0065, 0.998], ["Si", 0.6713, 0.3406, 0.0015], ["Si", 0.8348, 0.6653, 0.0004], ["Si", 0.8352, 0.1744, 0.001], ["C", 0.1685, 0.6707, 0.0125], ["C", 0.3404, 0.0037, 0.0114], ["C", 0.1676, 0.1676, 0.0136], ["C", 0.3352, 0.5047, 0.0143], ["C", 0.5061, 0.8361, 0.012], ["C", 0.502, 0.3357, 0.0147], ["C", 0.6696, 0.6667, 0.0142], ["C", 0.8339, 0.0045, 0.0138], ["C", 0.6685, 0.1716, 0.0144], ["C", 0.8366, 0.5037, 0.0157], ["C", 0.0009, 0.8372, 0.0126], ["C", 0.0045, 0.338, 0.0133], ["Si", 0.1667, 0.6674, 0.0543], ["Si", 0.3351, 0.0009, 0.0539], ["Si", 0.1665, 0.1665, 0.0546], ["Si", 0.3335, 0.501, 0.0549], ["Si", 0.5013, 0.834, 0.054], ["Si", 0.5003, 0.3336, 0.0551], ["Si", 0.6672, 0.6665, 0.0549], ["Si", 0.8333, 0.0007, 0.0546], ["Si", 0.6664, 0.1671, 0.0549], ["Si", 0.8338, 0.5006, 0.0555], ["Si", 0.0001, 0.834, 0.0543], ["Si", 0.0008, 0.3341, 0.0546], ["C", 0.1667, 0.5, 0.0681], ["C", 0.3333, 0.8333, 0.0681], ["C", 0.1667, 1.0, 0.0681], ["C", 0.3333, 0.3333, 0.0681], ["C", 0.5, 0.6667, 0.0681], ["C", 0.5, 0.1667, 0.0681], ["C", 0.6667, 0.5, 0.0681], ["C", 0.8333, 0.8333, 0.0681], ["C", 0.6667, 1.0, 0.0681], ["C", 0.8333, 0.3333, 0.0681], ["C", 0.0, 0.6667, 0.0681], ["C", 0.0, 0.1667, 0.0681], ["Si", 0.1667, 0.5, 0.1092], ["Si", 0.3333, 0.8333, 0.1092], ["Si", 0.1667, 1.0, 0.1092], ["Si", 0.3333, 0.3333, 0.1092], ["Si", 0.5, 0.6667, 0.1092], ["Si", 0.5, 0.1667, 0.1092], ["Si", 0.6667, 0.5, 0.1092], ["Si", 0.8333, 0.8333, 0.1092], ["Si", 0.6667, 1.0, 0.1092], ["Si", 0.8333, 0.3333, 0.1092], ["Si", 0.0, 0.6667, 0.1092], ["Si", 0.0, 0.1667, 0.1092], ["C", 0.1667, 0.6667, 0.1229], ["C", 0.3333, 0.0, 0.1229], ["C", 0.1667, 0.1667, 0.1229], ["C", 0.3333, 0.5, 0.1229], ["C", 0.5, 0.8333, 0.1229], ["C", 0.5, 0.3333, 0.1229], ["C", 0.6667, 0.6667, 0.1229], ["C", 0.8333, 0.0, 0.1229], ["C", 0.6667, 0.1667, 0.1229], ["C", 0.8333, 0.5, 0.1229], ["C", 0.0, 0.8333, 0.1229], ["C", 0.0, 0.3333, 0.1229], ["Si", 0.1667, 0.6667, 0.1638], ["Si", 0.3333, 0.0, 0.1638], ["Si", 0.1667, 0.1667, 0.1638], ["Si", 0.3333, 0.5, 0.1638], ["Si", 0.5, 0.8333, 0.1638], ["Si", 0.5, 0.3333, 0.1638], ["Si", 0.6667, 0.6667, 0.1638], ["Si", 0.8333, 0.0, 0.1638], ["Si", 0.6667, 0.1667, 0.1638], ["Si", 0.8333, 0.5, 0.1638], ["Si", 0.0, 0.8333, 0.1638], ["Si", 0.0, 0.3333, 0.1638], ["C", 1.0, 0.5, 0.1774], ["C", 0.1667, 0.8333, 0.1774], ["C", 0.0, 0.0, 0.1774], ["C", 0.1667, 0.3333, 0.1774], ["C", 0.3333, 0.6667, 0.1774], ["C", 0.3333, 0.1667, 0.1774], ["C", 0.5, 0.5, 0.1774], ["C", 0.6667, 0.8333, 0.1774], ["C", 0.5, 1.0, 0.1774], ["C", 0.6667, 0.3333, 0.1774], ["C", 0.8333, 0.6667, 0.1774], ["C", 0.8333, 0.1667, 0.1774], ["Si", 1.0, 0.5, 0.2184], ["Si", 0.1667, 0.8333, 0.2184], ["Si", 0.0, 0.0, 0.2184], ["Si", 0.1667, 0.3333, 0.2184], ["Si", 0.3333, 0.6667, 0.2184], ["Si", 0.3333, 0.1667, 0.2184], ["Si", 0.5, 0.5, 0.2184], ["Si", 0.6667, 0.8333, 0.2184], ["Si", 0.5, 1.0, 0.2184], ["Si", 0.6667, 0.3333, 0.2184], ["Si", 0.8333, 0.6667, 0.2184], ["Si", 0.8333, 0.1667, 0.2184], ["C", 0.1667, 0.6667, 0.2321], ["C", 0.3333, 0.0, 0.2321], ["C", 0.1667, 0.1667, 0.2321], ["C", 0.3333, 0.5, 0.2321], ["C", 0.5, 0.8333, 0.2321], ["C", 0.5, 0.3333, 0.2321], ["C", 0.6667, 0.6667, 0.2321], ["C", 0.8333, 0.0, 0.2321], ["C", 0.6667, 0.1667, 0.2321], ["C", 0.8333, 0.5, 0.2321], ["C", 0.0, 0.8333, 0.2321], ["C", 0.0, 0.3333, 0.2321], ["H", 0.1667, 0.6667, 0.2553], ["H", 0.3333, 0.0, 0.2553], ["H", 0.1667, 0.1667, 0.2553], ["H", 0.3333, 0.5, 0.2553], ["H", 0.5, 0.8333, 0.2553], ["H", 0.5, 0.3333, 0.2553], ["H", 0.6667, 0.6667, 0.2553], ["H", 0.8333, 0.0, 0.2553], ["H", 0.6667, 0.1667, 0.2553], ["H", 0.8333, 0.5, 0.2553], ["H", 0.0, 0.8333, 0.2553], ["H", 0.0, 0.3333, 0.2553], ["P", 0.4641, 0.5485, 0.6642], ["O", 0.313, 0.7949, 0.6764], ["O", 0.4946, 0.2075, 0.7534], ["O", 0.7922, 0.5321, 0.6801], ["P", 0.3555, 0.7052, 0.9306], ["O", 0.6782, 0.0004, 0.6713], ["O", 0.1841, 0.89, 0.8255], ["Si", 0.8063, 0.3331, 0.9006], ["Si", 0.793, 0.1681, 0.6604], ["O", 0.0491, 0.445, 0.7574], ["O", 0.1716, 0.8578, 0.9639], ["O", 0.4546, 0.4409, 0.7741], ["O", 0.8205, 0.1518, 0.627], ["O", 0.4783, 0.5305, 0.6315], ["O", 0.315, 0.83, 0.9251], ["O", 0.6822, 0.1857, 0.9156], ["Si", 0.8035, 0.4613, 0.6486], ["O", 0.9651, 0.3506, 0.9076], ["O", 0.8521, 0.7035, 0.79], ["O", 0.5504, 0.0167, 0.9626], ["O", 0.0751, 0.5482, 0.8671], ["O", 0.6988, 0.8441, 0.63], ["O", 0.3165, 0.1661, 0.628], ["O", 0.8488, 0.9025, 0.6843], ["O", 0.3719, 0.2811, 0.8698], ["O", 0.8865, 0.5739, 0.8317], ["Si", 0.8825, 0.8682, 0.7853], ["O", 0.9741, 0.5001, 0.9653], ["Si", 0.1149, 0.4684, 0.8924], ["O", 0.1505, 0.3396, 0.7112], ["O", 0.7399, 0.8802, 0.7916], ["O", 0.9356, 0.9256, 0.7537], ["O", 0.3534, 0.3631, 0.9193], ["Si", 0.3259, 0.8281, 0.6421], ["Si", 0.4913, 0.3604, 0.7485], ["O", 0.127, 0.5724, 0.708], ["Si", 0.3923, 0.506, 0.7982], ["O", 0.0325, 0.927, 0.8633], ["Si", 0.9357, 0.4631, 0.8456], ["O", 0.0363, 0.6829, 0.9229], ["O", 0.7801, 0.4421, 0.7839], ["P", 0.5827, 0.8341, 0.8018], ["O", 0.3314, 0.6894, 0.6282], ["P", 0.1092, 0.9682, 0.8325], ["O", 0.7703, 0.3007, 0.6668], ["O", 0.8026, 0.3453, 0.8654], ["O", 0.8254, 0.6254, 0.6309], ["P", 0.3672, 0.2668, 0.8359], ["O", 0.9074, 0.5413, 0.7306], ["O", 0.6907, 0.3641, 0.9665], ["P", 0.9998, 0.4712, 0.728], ["P", 0.9989, 0.2326, 0.706], ["P", 0.4251, 0.0781, 0.7305], ["O", 0.9008, 0.8753, 0.9152], ["Si", 0.5363, 0.8699, 0.7381], ["O", 0.507, 0.8447, 0.773], ["Si", 0.2563, 0.2931, 0.8911], ["O", 0.7055, 0.8204, 0.9653], ["O", 0.9884, 0.9577, 0.812], ["O", 0.9796, 0.0054, 0.964], ["O", 0.3321, 0.6749, 0.9641], ["O", 0.3511, 0.3058, 0.7275], ["P", 0.8825, 0.5803, 0.7973], ["O", 0.4695, 0.974, 0.63], ["Si", 0.8344, 0.5045, 0.9506], ["Si", 0.1751, 0.1647, 0.6423], ["O", 0.9571, 0.4835, 0.6312], ["Si", 0.0502, 0.9692, 0.8975], ["O", 0.7657, 0.0078, 0.927], ["O", 0.9082, 0.316, 0.7159], ["O", 0.7948, 0.462, 0.9169], ["O", 0.2101, 0.1689, 0.6766], ["O", 0.4621, 0.4151, 0.6776], ["Si", 0.7839, 0.5703, 0.7134], ["O", 0.5894, 0.6942, 0.6749], ["O", 0.4968, 0.7446, 0.9192], ["O", 0.4847, 0.4877, 0.9665], ["O", 0.823, 0.7302, 0.7205], ["O", 0.8341, 0.6463, 0.9649], ["O", 0.3284, 0.5518, 0.6756], ["O", 0.6327, 0.4649, 0.7298], ["O", 0.2519, 0.5251, 0.7923], ["O", 0.6573, 0.3574, 0.6282], ["O", 0.222, 0.5704, 0.9178], ["Si", 0.0911, 0.5032, 0.791], ["O", 0.4396, 0.1597, 0.6997], ["Si", 0.8358, 0.9223, 0.9426], ["O", 0.1789, 0.9504, 0.9135], ["O", 0.9945, 0.4051, 0.8184], ["Si", 0.699, 0.0976, 0.9424], ["O", 0.1744, 0.3095, 0.6298], ["O", 0.9529, 0.2047, 0.6737], ["O", 0.3516, 0.3998, 0.8261], ["O", 0.537, 0.0209, 0.7289], ["O", 0.277, 0.9635, 0.7364], ["P", 0.1641, 0.8196, 0.9311], ["Si", 0.2945, 0.6611, 0.6961], ["O", 0.1957, 0.341, 0.9654], ["O", 0.4805, 0.2497, 0.8226], ["O", 0.929, 0.0913, 0.7221], ["Si", 0.3584, 0.2571, 0.6951], ["O", 0.1854, 0.8331, 0.6299], ["O", 0.4016, 0.7276, 0.723], ["O", 0.2028, 0.1407, 0.8321], ["O", 0.52, 0.666, 0.8068], ["O", 0.8282, 0.1893, 0.9661], ["O", 0.571, 0.9121, 0.8262], ["O", 0.6811, 0.871, 0.7296], ["O", 0.1138, 0.1411, 0.8991], ["Si", 0.8458, 0.8989, 0.7217], ["O", 0.1992, 0.3943, 0.8777], ["Si", 0.3432, 0.3461, 0.9532], ["Si", 0.7121, 0.8678, 0.6648], ["O", 0.3406, 0.1993, 0.9649], ["O", 0.0278, 0.025, 0.63], ["O", 0.0496, 0.6337, 0.7898]]}, "structure_after_r2scan": {"lattice_angstrom": [[9.228, 5.328, 0.0], [-9.228, 5.328, 0.0], [0.0, 0.0, 46.106]], "sites_fractional": [["Si", 0.99, 0.4952, 0.5957], ["Si", 0.1642, 0.8309, 0.5944], ["Si", 0.001, 0.0004, 0.5943], ["Si", 0.1642, 0.3283, 0.5942], ["Si", 0.33, 0.6668, 0.5929], ["Si", 0.3305, 0.1646, 0.5925], ["Si", 0.4954, 0.5029, 0.5948], ["Si", 0.672, 0.8342, 0.5948], ["Si", 0.4956, 0.9963, 0.5944], ["Si", 0.6622, 0.3352, 0.5936], ["Si", 0.8296, 0.6558, 0.5966], ["Si", 0.8299, 0.1639, 0.5928], ["C", 0.1605, 0.6626, 0.5809], ["C", 0.3312, 0.998, 0.5802], ["C", 0.1646, 0.1647, 0.5791], ["C", 0.3291, 0.4988, 0.5812], ["C", 0.5024, 0.8327, 0.5809], ["C", 0.4953, 0.3351, 0.5811], ["C", 0.6657, 0.6643, 0.5821], ["C", 0.8343, 0.9991, 0.5803], ["C", 0.6615, 0.165, 0.5813], ["C", 0.8299, 0.4962, 0.5793], ["C", 0.9958, 0.8295, 0.5827], ["C", 0.999, 0.3326, 0.5817], ["Si", 0.1646, 0.6654, 0.54], ["Si", 0.3329, 0.9994, 0.5396], ["Si", 0.1659, 0.1661, 0.5391], ["Si", 0.3325, 0.4995, 0.5398], ["Si", 0.5011, 0.8336, 0.5399], ["Si", 0.4994, 0.3344, 0.5398], ["Si", 0.6666, 0.6658, 0.5404], ["Si", 0.8337, 0.9995, 0.5396], ["Si", 0.6653, 0.1662, 0.54], ["Si", 0.8331, 0.4996, 0.5395], ["Si", 0.999, 0.8322, 0.5406], ["Si", 0.0002, 0.3337, 0.5402], ["C", 0.1667, 0.5, 0.5262], ["C", 0.3333, 0.8333, 0.5262], ["C", 0.1667, 1.0, 0.5262], ["C", 0.3333, 0.3333, 0.5262], ["C", 0.5, 0.6667, 0.5262], ["C", 0.5, 0.1667, 0.5262], ["C", 0.6667, 0.5, 0.5262], ["C", 0.8333, 0.8333, 0.5262], ["C", 0.6667, 1.0, 0.5262], ["C", 0.8333, 0.3333, 0.5262], ["C", 0.0, 0.6667, 0.5262], ["C", 0.0, 0.1667, 0.5262], ["Si", 0.1667, 0.5, 0.4852], ["Si", 0.3333, 0.8333, 0.4852], ["Si", 0.1667, 1.0, 0.4852], ["Si", 0.3333, 0.3333, 0.4852], ["Si", 0.5, 0.6667, 0.4852], ["Si", 0.5, 0.1667, 0.4852], ["Si", 0.6667, 0.5, 0.4852], ["Si", 0.8333, 0.8333, 0.4852], ["Si", 0.6667, 1.0, 0.4852], ["Si", 0.8333, 0.3333, 0.4852], ["Si", 0.0, 0.6667, 0.4852], ["Si", 0.0, 0.1667, 0.4852], ["C", 0.1667, 0.6667, 0.4715], ["C", 0.3333, 0.0, 0.4715], ["C", 0.1667, 0.1667, 0.4715], ["C", 0.3333, 0.5, 0.4715], ["C", 0.5, 0.8333, 0.4715], ["C", 0.5, 0.3333, 0.4715], ["C", 0.6667, 0.6667, 0.4715], ["C", 0.8333, 0.0, 0.4715], ["C", 0.6667, 0.1667, 0.4715], ["C", 0.8333, 0.5, 0.4715], ["C", 0.0, 0.8333, 0.4715], ["C", 0.0, 0.3333, 0.4715], ["Si", 0.1667, 0.6667, 0.4305], ["Si", 0.3333, 0.0, 0.4305], ["Si", 0.1667, 0.1667, 0.4305], ["Si", 0.3333, 0.5, 0.4305], ["Si", 0.5, 0.8333, 0.4305], ["Si", 0.5, 0.3333, 0.4305], ["Si", 0.6667, 0.6667, 0.4305], ["Si", 0.8333, 0.0, 0.4305], ["Si", 0.6667, 0.1667, 0.4305], ["Si", 0.8333, 0.5, 0.4305], ["Si", 0.0, 0.8333, 0.4305], ["Si", 0.0, 0.3333, 0.4305], ["C", 1.0, 0.5, 0.417], ["C", 0.1667, 0.8333, 0.417], ["C", 0.0, 0.0, 0.417], ["C", 0.1667, 0.3333, 0.417], ["C", 0.3333, 0.6667, 0.417], ["C", 0.3333, 0.1667, 0.417], ["C", 0.5, 0.5, 0.417], ["C", 0.6667, 0.8333, 0.417], ["C", 0.5, 1.0, 0.417], ["C", 0.6667, 0.3333, 0.417], ["C", 0.8333, 0.6667, 0.417], ["C", 0.8333, 0.1667, 0.417], ["Si", 1.0, 0.5, 0.3759], ["Si", 0.1667, 0.8333, 0.3759], ["Si", 0.0, 0.0, 0.3759], ["Si", 0.1667, 0.3333, 0.3759], ["Si", 0.3333, 0.6667, 0.3759], ["Si", 0.3333, 0.1667, 0.3759], ["Si", 0.5, 0.5, 0.3759], ["Si", 0.6667, 0.8333, 0.3759], ["Si", 0.5, 1.0, 0.3759], ["Si", 0.6667, 0.3333, 0.3759], ["Si", 0.8333, 0.6667, 0.3759], ["Si", 0.8333, 0.1667, 0.3759], ["C", 0.1667, 0.6667, 0.3623], ["C", 0.3333, 0.0, 0.3623], ["C", 0.1667, 0.1667, 0.3623], ["C", 0.3333, 0.5, 0.3623], ["C", 0.5, 0.8333, 0.3623], ["C", 0.5, 0.3333, 0.3623], ["C", 0.6667, 0.6667, 0.3623], ["C", 0.8333, 0.0, 0.3623], ["C", 0.6667, 0.1667, 0.3623], ["C", 0.8333, 0.5, 0.3623], ["C", 0.0, 0.8333, 0.3623], ["C", 0.0, 0.3333, 0.3623], ["H", 0.1667, 0.6667, 0.3391], ["H", 0.3333, 0.0, 0.3391], ["H", 0.1667, 0.1667, 0.3391], ["H", 0.3333, 0.5, 0.3391], ["H", 0.5, 0.8333, 0.3391], ["H", 0.5, 0.3333, 0.3391], ["H", 0.6667, 0.6667, 0.3391], ["H", 0.8333, 0.0, 0.3391], ["H", 0.6667, 0.1667, 0.3391], ["H", 0.8333, 0.5, 0.3391], ["H", 0.0, 0.8333, 0.3391], ["H", 0.0, 0.3333, 0.3391], ["Si", 0.9977, 0.5, 0.0003], ["Si", 0.1686, 0.8366, 0.9993], ["Si", 0.9982, 0.0032, 0.9994], ["Si", 0.1704, 0.335, 0.0006], ["Si", 0.3357, 0.6685, 0.9998], ["Si", 0.3363, 0.1699, 0.0002], ["Si", 0.5014, 0.5005, 0.0016], ["Si", 0.6748, 0.8308, 0.9999], ["Si", 0.5125, 0.0042, 0.9981], ["Si", 0.6698, 0.3378, 0.0016], ["Si", 0.834, 0.6632, 0.0002], ["Si", 0.8345, 0.1718, 0.0009], ["C", 0.168, 0.669, 0.0124], ["C", 0.3396, 0.0018, 0.0113], ["C", 0.1669, 0.1658, 0.0137], ["C", 0.3348, 0.5034, 0.0142], ["C", 0.5053, 0.834, 0.012], ["C", 0.5014, 0.3339, 0.0147], ["C", 0.6689, 0.6647, 0.0141], ["C", 0.8337, 0.0029, 0.0139], ["C", 0.6681, 0.1697, 0.0143], ["C", 0.8359, 0.5018, 0.0156], ["C", 0.0008, 0.8354, 0.0123], ["C", 0.004, 0.336, 0.0131], ["Si", 0.1665, 0.6669, 0.0542], ["Si", 0.3351, 0.0006, 0.0538], ["Si", 0.1662, 0.1661, 0.0545], ["Si", 0.3334, 0.5008, 0.0548], ["Si", 0.5013, 0.8336, 0.0539], ["Si", 0.5002, 0.3332, 0.055], ["Si", 0.667, 0.6659, 0.0548], ["Si", 0.8332, 0.0005, 0.0546], ["Si", 0.6663, 0.1668, 0.0548], ["Si", 0.8336, 0.5003, 0.0554], ["Si", 1.0, 0.8335, 0.0541], ["Si", 0.0008, 0.3338, 0.0545], ["C", 0.1667, 0.5, 0.0681], ["C", 0.3333, 0.8333, 0.0681], ["C", 0.1667, 1.0, 0.0681], ["C", 0.3333, 0.3333, 0.0681], ["C", 0.5, 0.6667, 0.0681], ["C", 0.5, 0.1667, 0.0681], ["C", 0.6667, 0.5, 0.0681], ["C", 0.8333, 0.8333, 0.0681], ["C", 0.6667, 1.0, 0.0681], ["C", 0.8333, 0.3333, 0.0681], ["C", 0.0, 0.6667, 0.0681], ["C", 0.0, 0.1667, 0.0681], ["Si", 0.1667, 0.5, 0.1092], ["Si", 0.3333, 0.8333, 0.1092], ["Si", 0.1667, 1.0, 0.1092], ["Si", 0.3333, 0.3333, 0.1092], ["Si", 0.5, 0.6667, 0.1092], ["Si", 0.5, 0.1667, 0.1092], ["Si", 0.6667, 0.5, 0.1092], ["Si", 0.8333, 0.8333, 0.1092], ["Si", 0.6667, 1.0, 0.1092], ["Si", 0.8333, 0.3333, 0.1092], ["Si", 0.0, 0.6667, 0.1092], ["Si", 0.0, 0.1667, 0.1092], ["C", 0.1667, 0.6667, 0.1229], ["C", 0.3333, 0.0, 0.1229], ["C", 0.1667, 0.1667, 0.1229], ["C", 0.3333, 0.5, 0.1229], ["C", 0.5, 0.8333, 0.1229], ["C", 0.5, 0.3333, 0.1229], ["C", 0.6667, 0.6667, 0.1229], ["C", 0.8333, 0.0, 0.1229], ["C", 0.6667, 0.1667, 0.1229], ["C", 0.8333, 0.5, 0.1229], ["C", 0.0, 0.8333, 0.1229], ["C", 0.0, 0.3333, 0.1229], ["Si", 0.1667, 0.6667, 0.1638], ["Si", 0.3333, 0.0, 0.1638], ["Si", 0.1667, 0.1667, 0.1638], ["Si", 0.3333, 0.5, 0.1638], ["Si", 0.5, 0.8333, 0.1638], ["Si", 0.5, 0.3333, 0.1638], ["Si", 0.6667, 0.6667, 0.1638], ["Si", 0.8333, 0.0, 0.1638], ["Si", 0.6667, 0.1667, 0.1638], ["Si", 0.8333, 0.5, 0.1638], ["Si", 0.0, 0.8333, 0.1638], ["Si", 0.0, 0.3333, 0.1638], ["C", 1.0, 0.5, 0.1774], ["C", 0.1667, 0.8333, 0.1774], ["C", 0.0, 0.0, 0.1774], ["C", 0.1667, 0.3333, 0.1774], ["C", 0.3333, 0.6667, 0.1774], ["C", 0.3333, 0.1667, 0.1774], ["C", 0.5, 0.5, 0.1774], ["C", 0.6667, 0.8333, 0.1774], ["C", 0.5, 1.0, 0.1774], ["C", 0.6667, 0.3333, 0.1774], ["C", 0.8333, 0.6667, 0.1774], ["C", 0.8333, 0.1667, 0.1774], ["Si", 1.0, 0.5, 0.2184], ["Si", 0.1667, 0.8333, 0.2184], ["Si", 0.0, 0.0, 0.2184], ["Si", 0.1667, 0.3333, 0.2184], ["Si", 0.3333, 0.6667, 0.2184], ["Si", 0.3333, 0.1667, 0.2184], ["Si", 0.5, 0.5, 0.2184], ["Si", 0.6667, 0.8333, 0.2184], ["Si", 0.5, 1.0, 0.2184], ["Si", 0.6667, 0.3333, 0.2184], ["Si", 0.8333, 0.6667, 0.2184], ["Si", 0.8333, 0.1667, 0.2184], ["C", 0.1667, 0.6667, 0.2321], ["C", 0.3333, 0.0, 0.2321], ["C", 0.1667, 0.1667, 0.2321], ["C", 0.3333, 0.5, 0.2321], ["C", 0.5, 0.8333, 0.2321], ["C", 0.5, 0.3333, 0.2321], ["C", 0.6667, 0.6667, 0.2321], ["C", 0.8333, 0.0, 0.2321], ["C", 0.6667, 0.1667, 0.2321], ["C", 0.8333, 0.5, 0.2321], ["C", 0.0, 0.8333, 0.2321], ["C", 0.0, 0.3333, 0.2321], ["H", 0.1667, 0.6667, 0.2553], ["H", 0.3333, 0.0, 0.2553], ["H", 0.1667, 0.1667, 0.2553], ["H", 0.3333, 0.5, 0.2553], ["H", 0.5, 0.8333, 0.2553], ["H", 0.5, 0.3333, 0.2553], ["H", 0.6667, 0.6667, 0.2553], ["H", 0.8333, 0.0, 0.2553], ["H", 0.6667, 0.1667, 0.2553], ["H", 0.8333, 0.5, 0.2553], ["H", 0.0, 0.8333, 0.2553], ["H", 0.0, 0.3333, 0.2553], ["P", 0.4653, 0.5437, 0.664], ["O", 0.3144, 0.7899, 0.6765], ["O", 0.492, 0.197, 0.7529], ["O", 0.7932, 0.5279, 0.68], ["P", 0.3552, 0.6989, 0.9306], ["O", 0.6804, 0.9962, 0.6714], ["O", 0.1833, 0.8823, 0.8254], ["Si", 0.8076, 0.3276, 0.9008], ["Si", 0.7948, 0.1645, 0.6606], ["O", 0.0519, 0.4424, 0.7572], ["O", 0.1721, 0.8514, 0.9635], ["O", 0.454, 0.4297, 0.774], ["O", 0.8223, 0.1488, 0.6272], ["O", 0.478, 0.5274, 0.6314], ["O", 0.3156, 0.8235, 0.9244], ["O", 0.6818, 0.1815, 0.9158], ["Si", 0.8051, 0.4593, 0.6483], ["O", 0.9659, 0.3438, 0.9077], ["O", 0.8553, 0.6971, 0.7904], ["O", 0.5492, 0.0125, 0.9627], ["O", 0.0768, 0.5416, 0.8672], ["O", 0.7002, 0.8405, 0.63], ["O", 0.3155, 0.1632, 0.6279], ["O", 0.8494, 0.8962, 0.6845], ["O", 0.3758, 0.2777, 0.8697], ["O", 0.8878, 0.5659, 0.8318], ["Si", 0.8835, 0.8608, 0.7854], ["O", 0.9716, 0.4959, 0.9653], ["Si", 0.1159, 0.4615, 0.8925], ["O", 0.1485, 0.3303, 0.7123], ["O", 0.7402, 0.8712, 0.7919], ["O", 0.9353, 0.9178, 0.7537], ["O", 0.3525, 0.3565, 0.9191], ["Si", 0.3258, 0.8249, 0.6422], ["Si", 0.4917, 0.3512, 0.7481], ["O", 0.1269, 0.5642, 0.7074], ["Si", 0.3921, 0.4953, 0.7979], ["O", 0.0293, 0.914, 0.8635], ["Si", 0.9375, 0.4556, 0.8458], ["O", 0.038, 0.6782, 0.9219], ["O", 0.7835, 0.4368, 0.7837], ["P", 0.5824, 0.8228, 0.8017], ["O", 0.3306, 0.6863, 0.6282], ["P", 0.1079, 0.9591, 0.833], ["O", 0.7741, 0.2985, 0.6669], ["O", 0.8041, 0.3382, 0.8655], ["O", 0.824, 0.6221, 0.6308], ["P", 0.3657, 0.2568, 0.8361], ["O", 0.9101, 0.5375, 0.7303], ["O", 0.6874, 0.3592, 0.9665], ["P", 0.0007, 0.4655, 0.7278], ["P", 0.9971, 0.2252, 0.7066], ["P", 0.4228, 0.0687, 0.73], ["O", 0.9005, 0.871, 0.9154], ["Si", 0.5346, 0.8614, 0.7382], ["O", 0.5078, 0.836, 0.7731], ["Si", 0.2574, 0.2867, 0.8908], ["O", 0.7065, 0.8183, 0.9655], ["O", 0.9895, 0.9513, 0.8121], ["O", 0.9796, 0.0047, 0.9639], ["O", 0.3302, 0.6714, 0.964], ["O", 0.3532, 0.3004, 0.7269], ["P", 0.8856, 0.5738, 0.7975], ["O", 0.4691, 0.9707, 0.6301], ["Si", 0.8305, 0.4981, 0.9509], ["Si", 0.1747, 0.1627, 0.6421], ["O", 0.9582, 0.4826, 0.6309], ["Si", 0.0493, 0.9615, 0.8975], ["O", 0.764, 0.0029, 0.9268], ["O", 0.9072, 0.309, 0.7165], ["O", 0.7966, 0.4574, 0.9169], ["O", 0.2103, 0.166, 0.6764], ["O", 0.4644, 0.4103, 0.6772], ["Si", 0.7845, 0.5636, 0.7133], ["O", 0.5892, 0.6899, 0.6749], ["O", 0.4965, 0.7369, 0.9194], ["O", 0.4835, 0.4841, 0.9664], ["O", 0.82, 0.7221, 0.7206], ["O", 0.8322, 0.6417, 0.9646], ["O", 0.3286, 0.5453, 0.6755], ["O", 0.6345, 0.4557, 0.7299], ["O", 0.2526, 0.5157, 0.792], ["O", 0.6584, 0.3539, 0.6283], ["O", 0.2231, 0.5627, 0.9179], ["Si", 0.093, 0.4969, 0.791], ["O", 0.438, 0.1509, 0.6993], ["Si", 0.8357, 0.9196, 0.9427], ["O", 0.1801, 0.9459, 0.9134], ["O", 0.9963, 0.3985, 0.8183], ["Si", 0.6974, 0.0922, 0.9425], ["O", 0.1748, 0.3078, 0.6298], ["O", 0.9542, 0.1995, 0.6742], ["O", 0.3497, 0.3886, 0.8257], ["O", 0.5345, 0.0113, 0.7286], ["O", 0.2749, 0.9535, 0.7357], ["P", 0.165, 0.8139, 0.9307], ["Si", 0.295, 0.6551, 0.6959], ["O", 0.1958, 0.3385, 0.9653], ["O", 0.475, 0.2354, 0.8221], ["O", 0.9247, 0.0834, 0.7226], ["Si", 0.3594, 0.2511, 0.6945], ["O", 0.1855, 0.8301, 0.63], ["O", 0.3998, 0.7184, 0.7233], ["O", 0.2005, 0.1312, 0.8337], ["O", 0.5211, 0.6549, 0.8061], ["O", 0.8268, 0.1843, 0.9659], ["O", 0.5677, 0.8965, 0.8267], ["O", 0.679, 0.8624, 0.7296], ["O", 0.1149, 0.1337, 0.898], ["Si", 0.8436, 0.8909, 0.7218], ["O", 0.1991, 0.3869, 0.8774], ["Si", 0.3423, 0.3421, 0.9532], ["Si", 0.7138, 0.8634, 0.6647], ["O", 0.339, 0.1955, 0.9649], ["O", 0.0271, 0.0234, 0.6299], ["O", 0.053, 0.6283, 0.7901]]}, "definitions": "The barrier for holes is the channel's valence edge less the insulator's, and that for electrons is the insulator's conduction edge less the channel's. By our own rule, the glass's valence edge passes over one filled level for every 20 anions, which in oxides usually puts it 0.2 to 0.7 eV under the highest, and with nitrogen can put it further. Its conduction edge passes over up to as many empty levels that are spread over fewer than ten atoms.", "run_times": ["r²SCAN and HSE06 on the channel's crystal (8 atoms): 8 s on 16 vCPUs (Intel Xeon).", "melt, quench and vibrations of the glass with PET-MAD, 6 runs (107 atoms): 1,689 to 2,292 s each on 4 vCPUs (AMD EPYC).", "r²SCAN relaxation of the glass in the DFT code, 6 runs (107 atoms): 137 to 376 s each on 16 vCPUs (AMD EPYC).", "levels of the glass in the DFT code, once with HSE06 and twice with dielectric-dependent PBE0, 6 runs (107 atoms): 205 to 397 s each on 16 vCPUs (AMD EPYC, Intel Xeon).", "melt and quench of the insulator on the channel with PET-MAD, 10 runs (284 atoms): 713 to 10,045 s each on 16 vCPUs (AMD EPYC, Intel Xeon).", "r²SCAN relaxation of the stack in the DFT code, 10 runs (380 atoms): 140 to 341 s each on 16 vCPUs (AMD EPYC, Intel Xeon)."]}